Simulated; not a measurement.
{"formula": "Sc3IrC4", "space_group": "Immm", "property": "Seebeck coefficient against doping and temperature", "of": {"carriers": "electrons"}, "method": {"name": "Boltzmann equation at a constant relaxation time, on HSE06's bands with spin–orbit coupling, as our own script fitted them to its levels and r²SCAN's", "program": "The DFT code and BoltzTraP2 26.3.1", "known_error": "In our tests on five undoped semimetals at 300 K, it had the wrong sign in two, and missed the measured coefficients by 8 to 79 μV/K, while it gave another, Fe₂VAl, a false gap of about 1 eV. In later tests with the DFT code on ScAs and WSi₂, whose bands overlap by over 1 eV, it had the right signs, and missed their small coefficients by up to 7 μV/K. Our only test on a doped crystal whose bands overlap by over 0.1 eV in r²SCAN was Cu₃SbSe₄, which is really a semiconductor, and there it missed measured coefficients by up to 370 μV/K."}, "notes": ["Each mass is that of one parabolic band with as many electrons and the same conductivity or Seebeck coefficient. Those are of the electrons alone, and count the undoped crystal's own among them. The Seebeck mass is null where no such band was found.", "The values without an axis are for grains of all orientations side by side.", "While one sign of carrier conducts, the coefficient depends on how the relaxation time changes with energy, and not on its length. The second set of values has scattering in proportion to the density of states, which in doped crystals missed measurements by more, nearly always falling short, and sometimes had the wrong sign. Among undoped semimetals it had the measured sign in CoSi, NbP, NbAs, TaAs and ScAs, but on r²SCAN's bands not in Fe₂VAl.", "Doping only moves the Fermi level in the static crystal's bands, which is crude at 10²¹ per cm³. Phonon drag and polarons are left out, and whether the crystal can be so doped or so heated isn't calculated.", "The remaining notes are on the crystal's structure and ground state.", "A measured crystal that otherwise matches it is reported with a distortion to a lower symmetry, which the calculated one lacks."], "caution": "Some of these results are doubtful; see the notes after them.", "values": {"seebeck_coefficient_microvolt_per_K": null}, "structure": {"cell": {"a": 3.447, "b": 4.432, "c": 12.187}, "sites": [["Sc", "2a", 0, 0, 0], ["Sc", "4j", 0.5, 0, 0.3094], ["Ir", "2c", 0.5, 0.5, 0], ["C", "8l", 0, 0.3364, 0.3722]], "relaxed_in": "r²SCAN", "starting_structure": "a calculated one from the Materials Project"}, "ground_state": {"method": "r²SCAN", "program": "dft", "energy_above_hull_meV_per_atom": 0, "magnetic_order": "none"}, "notes_on_the_results": {"notes": ["The interpolation misses further points by about 15 meV, which is more than our check allows. So the figures are only a guide, and aren't counted as this crystal's values.", "The bands are r²SCAN's, corrected by a fit to HSE06's own levels at 102 k-points. Near the edges the fit misses a point that is left out of it by about 25 meV, on average.", "The bands have an overlap of 1.63 eV, against an overlap of 1.28 eV in r²SCAN with spin–orbit coupling. A narrow gap or an overlap can change much with the method, and these results with it.", "Within 0.3 eV of their bottom, the conduction bands have minima at the zone-boundary point k = (0.5, 0, 0.5) (one valley). Here k is in the reciprocal axes of the conventional cell. Near the valence band's top the fit misses one of HSE06's own levels by 36 meV. Valleys with a barrier of under 15 meV between them count as one.", "BoltzTraP2 interpolated the bands from 685 k-points that symmetry leaves distinct, and misses further points in and around the overlap by about 15 meV.", "If the real crystal has a gap, even HSE06 may leave it too narrow or closed, since the structure was relaxed without one, which can move the bonds that set it.", "The undoped crystal's own electrons and holes change the coefficient by 10 μV/K or more up to 10²¹ per cm³ at 300 K, up to 10²¹ at 600 K and up to 10²¹ at 900 K, and the second set's often at heavier doping and lower temperature too. Those values, of which some even have their sign reversed, hang on the overlap, and on giving electrons and holes the same relaxation time.", "The undoped values hang on the overlap, and the coefficient above all on the assumption that electrons and holes have the same relaxation time.", "No doping that was calculated gives the coefficient the carriers' own sign, so they have no power factor."]}, "run_times": {"this_property": ["r²SCAN+SOC single point with band energies, 10 runs (8 atoms, 576 k-points): from 12 s (bands at 26 k-points) to 25 s (bands at 141 k-points) on 16 vCPUs (AMD EPYC), summing to 2.7 min.", "Gaussian-process model of a hybrid's correction to the bands, 5 runs: 1 to 2 s each on 4 vCPUs (AMD EPYC), summing to 9 s.", "HSE06+SOC single point with band energies, 4 runs (8 atoms, 64 k-points, light settings): from 5.3 min (bands at 20 k-points) to 6.8 min (bands at 25 k-points) on 16 vCPUs (AMD EPYC), summing to 23 min.", "BoltzTraP2, band interpolation and Boltzmann transport (8 atoms, 8 bands, 685 irreducible k-points): 36 s on 4 vCPUs (AMD EPYC).", "BoltzTraP2, band interpolation and search for valleys (8 atoms, 8 bands, 685 irreducible k-points): 30 s on 4 vCPUs (AMD EPYC).", "Together these used 7.0 vCPU-hours."]}}